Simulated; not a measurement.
{"what": "The least recoil energy that knocks OH off a surface, as in sputtering and in the ion step of plasma atomic layer etching", "surface": "a rearranged form of amorphous HfO₂ with F, then modified (added HF: 4 in the cell, or 3.3 per nm²)", "kick": "It's given to the group OH, led by its O, along the outward normal. All its atoms get the same velocity, whereas a real collision usually hits one. Of a recoil of the O alone, only 94% would be the motion of the group as a whole, so its threshold could be quite different.", "series": "Other records change the material, its ending, the modifier, its coverage, the kicked atoms or the angle.", "method": "Born–Oppenheimer molecular dynamics in plane-wave PAW DFT, with r²SCAN in VASP, a cutoff of 400 eV and no dipole correction. It has Γ alone, Gaussian smearing of 0.08 eV, whose free energy it follows, and the PAW files F, H, Hf_pv and O.", "search": "The kicked atoms are given one common velocity, and the rest start still, at 0 K. Velocity Verlet moves them on VASP's forces, with no thermostat and a time step that keeps each move under about 0.1 Å. As bonds stretch, the electrons are solved again from spin-polarised starts, and a lower state is taken. A trial near the threshold then goes back to about where that state became the lower. The energy that it still gains is added to the outward motion of the kicked atoms and their ligands. A trial ends once the leading atom has turned back, or has come clear, with whatever it carries, by 2.5 Å more than the covalent radii's sum and at least 4 Å, or by 0.8 Å less once it's over the whole slab and pulled by under 0.2 eV/Å. One that does neither in 1.6 ps or 700 steps, or that nears the slab's next image, counts as not leaving. One that is clear counts as leaving if it has energy to spare. That is its kinetic energy along the normal, less the binding that remains and the numerical drift of the total energy, of which a hot molecule, or one with atoms that weren't kicked, is charged only its rise's share. The binding comes from the slab and the fragment calculated apart, each neutral and as it stands. Kicks are tried until one that takes it off and one that doesn't lie within 6%. That assumes that a stronger kick never does less, which can fail where the atom runs into others or can take them with it. Where that seemed likely, a weaker kick was tried too.", "limits": "This is one site and one direction, and counts only the first flight. What leaves is taken to be neutral, and the electrons stay in their lowest state that was found. Their total spin is free to change, which a real flight may be too quick for, and would then cost more. There are no vibrations, which would spread the threshold, and no spin–orbit coupling, which would lower it for a heavy open-shell atom. It isn't the ion energy at which sputtering begins, since an ion passes on only part of its energy, and that has to be turned outwards.", "check_against_measurements": "Three thresholds in r²SCAN were checked against electron-beam damage. A threshold's largest part is the energy to free an atom, which was checked by 24 elements' cohesive energies, without zero-point or spin–orbit terms. In r²SCAN those are a mean of 0.36 eV (6%) off, and the differences between elements 0.51 eV (25%), of which 94% have the right sign. The three thresholds meet the marks that were set beforehand, and those differences miss theirs, of 20%. Neither check has a surface of this sort, so it's unchecked.", "slab": "Hf₂₈F₁₂H₁₀O₅₅, over 119 Å². The slab was cut from a glass that the learned potential PET-MAD-S 1.6 quenched from the melt, and that r²SCAN+rVV10 relaxed to zero stress. Its lower part is held, and carries three split water molecules. That potential placed the water, and annealed the slab, and r²SCAN+rVV10 then chose among several forms. The top's F atoms took the places of the hydroxyls from four split water molecules. This is one patch of 1.2 nm² of one glass, whose sites differ from each other and from other patches'. All that, and any count in its name, describes the surface as it was first made. A further search with nothing added, on learned potentials and then in DFT, found a rearranged form, which is the start here. Its energy against the first, in eV a cell, is -0.29 in r²SCAN+rVV10, -0.28 in RPBE and -0.23 in rev-vdW-DF2. Back bonds broken: 5 Hf–F and 4 Hf–O. New ones: 3 Hf–O and 4 Hf–F. A real surface needn't have this form. The modified layer is the lowest, in r²SCAN+rVV10 in our DFT code, of those that learned potentials proposed after 7,549 trial structures. A plasma leaves a layer that is less ordered, and often thicker. Its lattice is r²SCAN+rVV10's, from our DFT code. Its free atoms were relaxed in r²SCAN in VASP, to a largest force of 0.03 eV/Å.", "threshold_in_r²SCAN": {"eV": 7.9, "between_eV": [7.691, 8.114], "found": "as the middle of those two kicks, to within 2.7%", "the_O_leaves_just_above_it_as": "OH", "ratio_to_the_frozen_removal_energy": 1.18}, "the_kicked_atoms": {"about": "In r²SCAN, before the kick. Bonds are judged by distance, up to 1.25 times the covalent radii's sum, but none is counted between a compound's cations, and only one for an H on a non-metal. Bader's charges scatter by about 0.1 e between like atoms.", "kicked_mass_Da": 17.0, "depth_of_the_O_under_the_highest_atom_Å": 3.07, "bonds_to_the_rest_Å": {"O–Hf": [2.2, 2.33, 2.52]}, "bonds_within_the_group_Å": {"O–H": [0.97]}, "Bader_charges_e": {"the_kicked_O": -1.37, "the_whole_group": -0.69, "mean_of_the_atoms_that_hold_it": {"Hf": 2.65}}, "the_slab's_gap_on_these_k_points_eV": 4.41}, "frozen_removal_energy": {"about": "The energy to take the kicked atoms far away with every atom frozen, theirs and the slab's, as single points on the r²SCAN structure. The slab and the free atoms are each neutral, and each the lowest that a few starting spins led to. The other methods start from r²SCAN's electronic states, and only rVV10 has long-range dispersion. Nothing relaxes, so it's more than a desorption energy.", "eV": {"r²SCAN": 6.71, "r²SCAN+rVV10": 6.83, "PBEsol": 6.88, "RPBE": 6.02, "HSE06": 6.54}, "the_methods": "agree that it costs energy", "spread_eV": 0.86, "spread_%_of_r²SCAN's": 12.8, "moments_in_r²SCAN_μB": {"free OH": 1, "the slab that is left": 1.0}}, "trials_in_r²SCAN": [{"kick_eV": 7.691, "outcome": "the O turned back", "after_fs": 157, "steps_calculated": 120, "highest_rise_of_the_group's_centre_Å": 3.34, "gained_by_changes_of_spin_state_eV": 0.02, "drift_of_the_total_energy_%_of_the_kick": 1.0}, {"kick_eV": 8.114, "outcome": "OH leaves", "after_fs": 103, "steps_calculated": 85, "highest_rise_of_the_group's_centre_Å": 4.1, "kinetic_energy_along_the_normal_eV": 0.42, "binding_that_remains_eV": 0.13, "spare_eV": 0.17, "gained_by_changes_of_spin_state_eV": 0.03, "drift_of_the_total_energy_%_of_the_kick": 1.4}, {"kick_eV": 9.697, "outcome": "OH leaves", "after_fs": 73, "steps_calculated": 57, "highest_rise_of_the_group's_centre_Å": 4.54, "kinetic_energy_along_the_normal_eV": 2.23, "binding_that_remains_eV": 0.0, "spare_eV": 2.14, "gained_by_changes_of_spin_state_eV": 0.02, "drift_of_the_total_energy_%_of_the_kick": 1.0}], "the_slowest_flight_that_left": {"about": "In r²SCAN, after the kick of 8.114 eV. The rise, the kinetic energy and the pull are along the normal, for the centre of mass of the kicked atoms with any ligands that hung on them, less any that have broken away. Their moment is that within the PAW spheres, which hold only part of it.", "columns": ["fs", "rise_Å", "kinetic_energy_eV", "the_cell's_potential_energy_eV", "pull_back_eV_per_Å", "moment_μB"], "rows": [[5.74, 0.54, 7.02, 1.1, 3.55, 0.0], [12.19, 1.07, 4.86, 3.15, 4.25, 0.0], [18.68, 1.5, 3.18, 4.56, 3.45, 0.0], [29.12, 2.03, 1.67, 5.44, 2.28, 0.0], [42.58, 2.54, 0.97, 6.6, 0.73, 0.51], [58.92, 3.04, 0.72, 6.66, 0.48, 0.6], [77.11, 3.51, 0.51, 6.86, 0.31, 0.63], [98.53, 4.0, 0.42, 7.04, 0.09, 0.64]], "hardest_pull_eV_per_Å": 4.25, "at_a_rise_of_Å": 1.07, "as_OH_comes_clear": {"angle_from_the_normal_deg": 38, "kinetic_energy_of_its_sideways_motion_eV": 0.26, "kinetic_energy_of_its_rotation_and_vibration_eV": 0.16, "kinetic_energy_of_the_slab_eV": 0.34, "largest_move_of_an_atom_of_the_slab_Å": 0.21}}, "tests_of_the_method": {"The frozen removal energy in r²SCAN on a shifted 2×2 mesh": {"eV": 6.71, "difference_eV": 0.0, "difference_%": 0.0}}, "structure": {"about": "In Å, with atoms counted from 0.", "cell": [[11.045, 0.0, 0.0], [-0.301, 10.819, 0.0], [0.0, 0.0, 27.1]], "symbols": ["O", "O", "O", "Hf", "Hf", "O", "O", "O", "Hf", "O", "Hf", "Hf", "O", "O", "O", "O", "O", "Hf", "O", "Hf", "Hf", "O", "O", "O", "O", "O", "O", "Hf", "O", "O", "Hf", "O", "Hf", "Hf", "O", "Hf", "O", "O", "O", "Hf", "O", "H", "H", "O", "H", "H", "O", "H", "H", "O", "Hf", "O", "O", "O", "O", "O", "Hf", "Hf", "O", "O", "Hf", "O", "O", "Hf", "O", "O", "O", "O", "Hf", "O", "Hf", "O", "Hf", "O", "O", "O", "O", "Hf", "Hf", "Hf", "Hf", "O", "O", "F", "O", "Hf", "O", "O", "F", "O", "Hf", "F", "F", "F", "F", "F", "F", "H", "H", "H", "F", "F", "H", "F", "F"], "positions": [[4.261, 1.958, 4.916], [9.528, 8.735, 4.066], [10.165, 4.413, 4.75], [1.026, 4.792, 4.981], [-0.088, 9.996, 4.558], [4.146, 7.474, 2.655], [6.901, 8.256, 4.61], [1.971, 3.436, 3.627], [3.057, 7.979, 4.209], [5.046, 4.194, 6.951], [2.333, 1.742, 4.914], [5.618, 2.347, 6.356], [9.872, 0.572, 5.287], [7.57, 2.533, 5.751], [1.544, 9.102, 3.87], [0.983, 5.385, 6.872], [2.018, 6.307, 4.3], [8.725, 8.243, 5.782], [9.403, 6.454, 6.39], [8.717, 4.309, 6.109], [5.617, 9.168, 6.042], [10.53, 9.066, 6.431], [4.279, 2.08, 8.061], [5.564, 0.263, 6.567], [1.72, 0.124, 5.932], [3.958, 7.954, 6.117], [6.887, 7.56, 6.973], [8.797, 1.012, 6.78], [7.66, 9.826, 6.836], [9.74, 2.813, 7.216], [-0.152, 6.857, 7.828], [7.726, 4.499, 7.956], [0.732, 10.249, 7.7], [0.517, 3.438, 7.92], [1.548, 3.061, 6.13], [6.206, 5.764, 7.69], [1.466, 8.172, 7.661], [6.846, 1.814, 8.203], [5.192, 9.052, 8.168], [3.387, 7.977, 8.179], [6.962, 5.309, 5.578], [6.879, 6.044, 4.958], [6.892, 8.544, 3.691], [1.034, 0.885, 3.479], [0.503, 1.544, 3.021], [2.618, 3.776, 3.006], [4.565, 9.685, 4.312], [4.377, 10.627, 4.22], [3.936, 6.808, 2.0], [4.172, 6.144, 8.315], [3.964, 3.916, 8.756], [9.392, 8.089, 8.786], [9.988, 0.181, 8.222], [10.35, 5.062, 8.667], [5.779, 4.386, 9.576], [2.768, 10.192, 8.519], [5.297, 0.324, 8.65], [7.326, 8.689, 8.81], [0.979, 1.505, 8.349], [3.867, 2.96, 10.659], [7.509, 3.137, 9.612], [-0.048, 3.12, 10.3], [0.447, 6.901, 9.992], [5.045, 6.299, 13.502], [6.79, 6.821, 9.45], [0.434, 9.852, 9.728], [4.375, 0.336, 10.417], [6.705, 10.435, 9.62], [10.729, 1.024, 9.965], [8.361, 4.718, 10.754], [10.361, 5.119, 10.639], [8.831, 1.767, 10.223], [2.319, 10.188, 10.596], [2.037, 4.011, 9.186], [6.451, 2.058, 11.016], [7.938, 8.572, 10.895], [2.933, 8.19, 10.22], [10.037, 8.573, 10.692], [7.503, 6.598, 11.361], [7.843, 0.393, 11.392], [4.704, 1.601, 12.006], [1.535, 1.161, 10.978], [9.526, 10.475, 11.251], [6.078, -0.014, 12.407], [1.063, 4.999, 11.774], [1.926, 3.16, 11.144], [9.539, 6.782, 11.633], [5.928, 4.687, 14.688], [3.338, -0.117, 12.512], [0.926, 8.616, 11.993], [2.024, 6.821, 11.365], [3.163, 7.299, 12.99], [2.857, 2.468, 12.839], [5.42, 2.388, 13.666], [3.709, 4.926, 13.528], [3.488, 5.605, 10.86], [5.015, 7.346, 15.067], [6.873, 4.724, 14.886], [5.61, 4.721, 10.492], [11.999, 8.916, 12.914], [5.576, 7.523, 11.937], [5.994, 5.133, 11.947], [5.704, 3.765, 14.371], [8.381, 1.17, 13.069], [7.232, 6.61, 13.433]], "held_atoms": [0, 1, 2, 3, 4, 5, 6, 7, 8, 9, 10, 11, 12, 13, 14, 15, 16, 17, 18, 19, 20, 21, 22, 23, 24, 25, 26, 27, 28, 29, 30, 31, 32, 33, 34, 35, 36, 37, 38, 39, 40, 41, 42, 43, 44, 45, 46, 47, 48], "kicked_atoms": [89, 99], "direction_of_the_kick": [0, 0, 1], "moves_of_over_0.2_Å_by_the_end_of_the_trial_at_8.114_eV": {"O 89": [-0.07, -1.41, 4.12], "Hf 90": [-0.01, -0.06, 0.2], "H 99": [-0.81, -1.9, 3.85]}}, "run_times": ["r²SCAN relaxation in VASP (105 atoms): 378 s on 32 vCPUs (AMD EPYC).", "single point in VASP (r²SCAN), 6 runs (103 to 105 atoms): 83 to 822 s each on 32 vCPUs (AMD EPYC).", "single points of a free atom or molecule in VASP, in several spin states (r²SCAN), 3 runs (2 atoms): 31 to 73 s each on 16 vCPUs (AMD EPYC).", "a leg of a r²SCAN trajectory in VASP, 7 runs (105 atoms): 4,519 to 5,094 s each on 32 vCPUs (AMD EPYC).", "single points in VASP (r²SCAN, r²SCAN+rVV10, PBEsol, RPBE), 2 runs (103 to 105 atoms): 215 to 401 s each on 32 vCPUs (AMD EPYC, Intel Xeon).", "single points of a free atom or molecule in VASP, in several spin states (r²SCAN, r²SCAN+rVV10, PBEsol, RPBE) (2 atoms): 72 s on 16 vCPUs (AMD EPYC).", "r²SCAN single point in VASP, with Bader's charges by critic2 (105 atoms): 103 s on 32 vCPUs (AMD EPYC).", "single points in VASP (r²SCAN, HSE06), 2 runs (103 to 105 atoms): 1,118 to 1,209 s each on 32 vCPUs (AMD EPYC).", "single points of a free atom or molecule in VASP, in several spin states (r²SCAN, HSE06) (2 atoms): 57 s on 16 vCPUs (Intel Xeon)."]}